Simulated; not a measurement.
{"formula": "K2ZrGe2O7", "space_group": "C2/c", "property": "doping limits", "method": {"name": "r²SCAN supercells of the charged native defects, at one k-point, corrected for their size, and set against HSE06's band edges", "program": "VASP 6.6.1, with our DFT code for the band edges and the permittivity, and pydefect 0.10.1 for the correction", "known_error": "Where two crystals' limits differed by 0.75 eV or more, the one with the lower value had reached the higher measured carrier density in 26 of 26 p-type pairs, mostly against three oxides, and 36 of 47 n-type ones, and in wide gaps the limits can be too hopeful by 0.7 eV or more."}, "notes": ["The limits are from vacancies of K, Zr, Ge and O; the vacancy of a whole Ge₂O₇ ion; interstitial K, Zr, Ge and O; the antisites O on K, O on Zr, O on Ge, K on O, Zr on O, Zr on K, Ge on O, Ge on K, K on Zr and Ge on Zr. Of the sites of O, only three were calculated. Net charges are in brackets, with any spin. With its electrons paired, each is taken at its usual charges, or, if it has none, at growing charges of both signs, up to one that is too great for it, and beyond 4 only as far as its ions' full charges lead. Unpaired electrons are tried where one of those states has a level for them. A listed state needn't be the defect's stable one anywhere in the gap, and at a high charge may include carriers that the host traps beside it. No molecular ion was calculated as an interstitial. The supercell has 72 atoms, and its images lie 9.7 Å apart. There, at one mean-value k-point, away from Γ, VASP relaxed 169 defect structures with PBEsol, and then, with r²SCAN, each defect's best at each charge that it held. A relaxation stops, often at its first step in the second functional, once it is predicted to gain under 4 meV more in the first or 8 meV in the second, and that gain is counted. One that runs out of steps may have up to 50 meV left. The size correction (after Kumagai and Oba) uses a static permittivity of 10.4 to 13.9 by axis.", "A limit is the Fermi level at which the first of these native defects costs nothing, and says nothing of whether a dopant dissolves or is shallow.", "Aligned by the mean electrostatic potential, HSE06's valence-band top lies 0.79 eV below r²SCAN's, and its conduction-band bottom 0.32 eV above r²SCAN's, whose gap is 4.83 eV with the supercell's settings. HSE06 can make a gap this wide too narrow, and both limits too hopeful. In our tests the limits were up to 0.7 eV too hopeful in main-group oxides and nitrides, and the gaps fell shortest in salts, while those of titanates and a tantalate were about right. The chemical potentials are bounded by the crystal's competing phases, calculated in our DFT code with r²SCAN at 0 K, and by O₂ at 1000 K and 1 bar, with free energies from CODATA and the NIST-JANAF tables. Any lower form of its own formula is ignored.", "The remaining notes are on the crystal's structure and ground state.", "The gap in r²SCAN is typically 20 to 30% too narrow, by our tests."], "values": {"host_band_gap_eV": 5.94, "p_type_limit_above_valence_band_eV": null, "n_type_limit_below_conduction_band_eV": 0.99, "growth_for_these_limits": "the best for each doping"}, "structure": {"cell": {"a": 9.992, "b": 5.56, "c": 12.964, "beta": 105.21}, "sites": [["K", "8f", 0.1502, 0.2088, 0.6795], ["Zr", "4c", 0.25, 0.25, 0], ["Ge", "8f", 0.0363, 0.2811, 0.3781], ["O", "4e", 0, 0.1391, 0.25], ["O", "8f", 0.1221, 0.4488, 0.8716], ["O", "8f", 0.1268, 0.3404, 0.1022], ["O", "8f", 0.1319, 0.0599, 0.4587]], "relaxed_in": "r²SCAN", "starting_structure": "a measured one from the Crystallography Open Database"}, "ground_state": {"method": "r²SCAN", "program": "our DFT code", "energy_above_hull_meV_per_atom": 0, "magnetic_order": "none"}, "notes_on_the_results": {"notes": ["p-type limit: not settled, since the whole cell rearranged around one form of K on O (3+), which might pin first. The structures that did settle put it at 1.45 eV or more, counted from the valence-band top into the gap. With the Fermi level at that value, the O vacancy (2+) costs nothing. This is with chemical potentials, counted from the elements at 0 K, of −2.10 eV for K, −9.03 eV for Zr, −4.09 eV for Ge and −1.10 eV for O, in equilibrium with O₂ gas at 1000 K and 1 bar, solid ZrO₂ from the Materials Project and solid K₂GeO₃ (structure by analogy).", "In that growth, with the Fermi level at the valence-band top, the formation energies, in the order in which the donors would pin it, are −2.91 eV for the O vacancy (2+), −8.17 eV for the Ge₂O₇ vacancy (6+), −3.89 eV for K on O (3+), −5.09 eV for the Ge₂O₇ vacancy (5+, spin 1/2), −4.24 eV for Ge on O (6+), −2.07 eV for Zr on K (3+), −2.55 eV for interstitial Zr (4+), −2.13 eV for interstitial Ge (4+), −2.12 eV for Ge on O (4+), −2.57 eV for Ge on O (5+, spin 1/2), −1.67 eV for Zr on O (6+), −0.25 eV for interstitial K (+), −0.74 eV for interstitial Ge (3+, spin 1/2), −0.47 eV for K on O (2+, spin 1/2), −0.49 eV for Zr on O (5+, spin 1/2), −0.08 eV for Ge on K (3+), 0.46 eV for interstitial Zr (3+, spin 1/2), 0.72 eV for Ge on O (3+, spin 1/2), 1.45 eV for Zr on O (4+), 0.81 eV for interstitial Ge (2+), 1.12 eV for Ge on K (2+, spin 1/2), 1.43 eV for Zr on K (2+, spin 1/2), 3.21 eV for O on Ge (3+, spin 1/2), 4.85 eV for O on Zr (4+), 1.22 eV for the O vacancy (+, spin 1/2), 3.83 eV for Zr on O (3+, spin 1/2), 3.12 eV for Ge on O (2+), 3.47 eV for O on Ge (2+, spin 1), 5.66 eV for O on Zr (3+, spin 1/2), 2.02 eV for Ge on K (+), 2.33 eV for K on O (+), 6.29 eV for Zr on O (2+), 7.45 eV for O on Zr (2+, spin 1), 4.17 eV for O on K (+), 4.84 eV for O on Ge (+, spin 1/2), 5.04 eV for interstitial Ge (+, spin 1/2), 6.08 eV for Ge on O (+, spin 1/2) and 8.61 eV for O on Zr (+, spin 1/2). For O on Zr (5+), a lower form of Zr on O (4+), a lower form of Zr on O (6+), a lower form of Zr on O (3+, spin 1/2), Zr on O (+) and a lower form of Zr on O (5+, spin 1/2) there is only a rough estimate from PBEsol, by which each would pin the Fermi level later. Around the O vacancy (2+), its 2 nearest Ge (at first 1.79 Å away) move about 0.9 Å outwards.", "n-type limit: 0.99 eV, counted from the conduction-band bottom into the gap. With the Fermi level there, interstitial O (2−) costs nothing. This is in the growth that favours n-type doping most, with chemical potentials, counted from the elements at 0 K, of −1.08 eV for K, −4.93 eV for Zr, 0.00 eV for Ge and −3.15 eV for O, in equilibrium with elemental Ge, solid ZrO₂ from the Materials Project and solid K₂GeO₃ (structure by analogy). The limit depends on how stable solid K₂GeO₃ really is, for which only a predicted structure was used.", "In that growth, with the Fermi level at the conduction-band bottom, the formation energies, in the order in which the acceptors would pin it, are −1.98 eV for interstitial O (2−), −0.84 eV for the K vacancy (−), −2.17 eV for O on K (3−), −1.89 eV for the Ge vacancy (4−), −1.37 eV for K on Zr (3−), −0.24 eV for the Zr vacancy (4−), 0.21 eV for Ge on O (4−), 0.14 eV for Ge on Zr (2−), 0.23 eV for K on O (3−), 1.31 eV for O on Ge (6−), 0.76 eV for the Ge vacancy (3−, spin 1/2), 0.96 eV for Ge on O (3−, spin 1/2), 1.04 eV for Ge on O (2−), 1.07 eV for O on K (2−, spin 1/2), 2.79 eV for O on Ge (4−), 3.85 eV for Zr on O (4−), 2.92 eV for the Zr vacancy (3−, spin 1/2), 2.16 eV for K on Zr (2−, spin 1/2), 1.19 eV for interstitial O (−, spin 1/2), 3.70 eV for O on Ge (3−, spin 1/2), 3.76 eV for Zr on O (3−, spin 1/2), 1.28 eV for Ge on Zr (−, spin 1/2), 2.30 eV for Ge on O (−, spin 1/2), 2.43 eV for K on O (−), 6.02 eV for Zr on O (2−), 6.32 eV for O on Ge (2−), 3.74 eV for O on K (−), 8.77 eV for O on Zr (2−), 6.89 eV for Zr on O (−, spin 1/2), 9.06 eV for O on Ge (−, spin 1/2) and 12.37 eV for O on Zr (−, spin 1/2). Where a defect costs more at a greater charge, by these energies it never takes that charge with the Fermi level in the gap. For O on Zr (4−), O on Zr (6−), O on Zr (3−), K on O (2−), a lower form of Zr on O (2−), a lower form of Zr on O (4−), a lower form of Zr on O (3−, spin 1/2) and Zr on O (5−) there is only a rough estimate from PBEsol, by which each would pin the Fermi level later. Interstitial O (2−) has 2 Ge at 1.95 Å, 1 Zr at 2.14 Å, 1 O at 2.33 Å and 1 K at 2.83 Å, and one O atom has moved 0.8 Å away from it.", "The O vacancy (3+), the Ge₂O₇ vacancy (7+), O on K (3+), O on K (2+) and O on Ge (4+) are left out, since each doesn't hold that charge here, and takes electrons from the valence band or from distant atoms. O on Ge (5−) is left out, since it doesn't hold that charge here, and gives electrons to the conduction band or to distant atoms. Whether a defect holds a charge was tested only in PBEsol or r²SCAN, so a state that is left out might be held with the Fermi level between r²SCAN's band edge and HSE06's."]}, "run_times": {"this_property": ["Our DFT code, r²SCAN single point (24 atoms, 32 k-points): 12 s on 4 vCPUs (AMD EPYC).", "Our DFT code, HSE06 single point with band energies (24 atoms, 15 k-points, bands at 2 k-points): 73 s on 16 vCPUs (Intel Xeon).", "Our DFT code, r²SCAN single point with band energies (24 atoms, 54 k-points, bands at 4 k-points): 30 s on 4 vCPUs (Intel Xeon).", "Our DFT code, r²SCAN DFPT Γ-point phonons, permittivity and Born charges with their ground state (24 atoms, 32 k-points, further k-points of its own for the field's response): 41 s on 16 vCPUs (AMD EPYC).", "pydefect, finite-size charge corrections, 240 runs: 2 to 4 s each on 4 vCPUs, summing to 9.6 min.", "Its runs, timed or not, include those on the perfect crystal, and any on an element, but not those behind its hull of competing phases."]}}